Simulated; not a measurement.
{"material": "ZrO2 with In on 6.25% of the cation sites and compensating vacancies on 1.56% of the O sites, stress-free", "series": ["ZrO2 with 2 X on cation sites and 1 anion vacancy, in a cell of 32 formula units, stress-free: the element X changes", "Fluorite oxides with 2 In on cation sites and 1 anion vacancy, in a cell of 32 formula units, stress-free: the host changes", "ZrO2 with 2n In on cation sites and n anion vacancies, in a cell of 32 formula units, stress-free: the number n changes"], "method": "Plane-wave PAW DFT in our DFT code, with static nuclei, in a neutral periodic cell of 32 formula units, Zr30In2O63. Structures were searched with the learned potential PET-MAD, which also proposed the steps, and relaxed on r²SCAN+rVV10's forces at the k-point (¼, ¼, ¼). Values in r²SCAN, PBEsol and LDA are each relaxed again in that functional, on its own lattice, and HSE06's are single points on the r²SCAN+rVV10 structures. Energies, gaps and charges are taken on four k-points that include Γ, after a search for lower electronic states, which also tries spin in the main method, and in the others if the gap is narrow. A gap is between the last filled and the first empty level there, a defect's included. The smooth cutoff is centred at 570 eV, or 510 eV in HSE06. The cell's edges are free and its angles held, but for the monoclinic phase's own. The polar phase's long axis is a, its polar and spacer layers alternate along b, and its polar axis is c. Space groups are those of the pure oxides. Each phase was tested for a plateau by relaxing its atoms further, towards 0.001 eV/Å, and then its cell if they moved, and any fall of over 0.5 meV per formula unit was kept. The cations are in one fixed quasi-random arrangement. Coordinations are Hoppe's effective ones, with their weighted bond lengths. PET-MAD tried each compensating vacancy or guest anion on each site in turn, separately in each stress-free phase. The search for the tetragonal phase leans against forms in which Hf and Zr lose their eighth bond, and of two searches for a sevenfold phase, one that keeps it whole is preferred to one that half collapses. Two cells' levels are lined up by the mean electrostatic potential at their O atoms. There is no vibrational, surface or interface energy.", "known_errors": ["The checks against measurements give mean differences, for r²SCAN+rVV10 unless another method is named. Our marks were set beforehand. A value's is in brackets, and changes between compositions or stresses have to be within 50% of their size, with 80% going the right way.", "The polar phase's lattice constants, against measured ones of HfO2 with Ce, Y or Zr and of ZrO2: 0.6% off on 16 values (mark 1%). This met our marks.", "The HSE06 gap, against a film of Hf0.5Zr0.5O2: 6% too high on 1 value (mark 10%). This met our marks.", "The tetragonal phase's energy over the monoclinic's at 0 K, against the heats of that change in hot HfO2 and ZrO2: 28% too high on 2 values (mark 30%); the change is 98% off. This missed our marks.", "Whether the dopants with which one lab found a high remanent polarisation (Y, La, Sr, Ba, Nd, Sm and Er) favour polar over monoclinic HfO2, at 6.25%, more than those with a low one (Al, Ga, In, Mg, Co and Ni): 42 of 42 pairs go the right way. This met our marks. The order within either group wasn't tested.", "Which way HfO2's phases move with more Y, Sr, Ba, Mg or Ce, against experiment: 5 of 6 go the right way. This met our marks. The wrong one is Mg's.", "Other dopants weren't checked, nor the effects of vacancies or strain.", "VASP's r²SCAN+rVV10 differs by 6% on 23 energies (of 36 meV per formula unit on average).", "In undoped crystals, on 33 energies (of 47 meV per formula unit on average), the differences from the RPA are 6% for r²SCAN+rVV10, 33% for r²SCAN, 13% for PBEsol, 35% for LDA and 50% for HSE06.", "A doped cell's stress-free phases are searched twice, the second time harder. So a lower form may remain.", "Another quasi-random arrangement of the dopants changed 84 energies between phases by 24% on average, and 28 meV per formula unit at most."], "energy_over_the_polar_phase_meV_per_formula_unit": {"monoclinic (P2₁/c)": {"r²SCAN+rVV10": -32.4, "r²SCAN": -47.9, "PBEsol": -48.5, "LDA": -35.7, "HSE06": -60.2, "methods_agree_on_the_sign": "yes"}, "antipolar orthorhombic (Pbca)": {"r²SCAN+rVV10": -10.7, "r²SCAN": -7.1, "PBEsol": -8.4, "LDA": -10.4, "HSE06": -4.3, "methods_agree_on_the_sign": "yes"}, "tetragonal (P4₂/nmc)": {"r²SCAN+rVV10": 12.4, "r²SCAN": 17.6, "PBEsol": 12.8, "LDA": -3.7, "HSE06": 19.2, "methods_agree_on_the_sign": "no"}}, "lowest_of_these": {"r²SCAN+rVV10": "monoclinic", "r²SCAN": "monoclinic", "PBEsol": "monoclinic", "LDA": "monoclinic", "HSE06": "monoclinic"}, "r²SCAN+rVV10_over_the_polar_phase_in_two_other_quasi_random_arrangements_searched_once_meV_per_formula_unit": [{"monoclinic": -28.9, "antipolar": -17.7, "tetragonal": 11.2}, {"monoclinic": -35.2, "antipolar": -11.7, "tetragonal": 10.1}], "changes": {"from": "ZrO2, stress-free", "the monoclinic (P2₁/c) phase's energy over the polar phase's, in meV per formula unit": {"r²SCAN+rVV10": 1.8, "r²SCAN": 2.5, "PBEsol": 4.2, "LDA": 3.8, "HSE06": 2.5, "methods_agree_on_the_sign": "too close to tell"}, "the antipolar orthorhombic (Pbca) phase's energy over the polar phase's, in meV per formula unit": {"r²SCAN+rVV10": 3.1, "r²SCAN": 2.9, "PBEsol": 2.8, "LDA": 2.8, "HSE06": 3.1, "methods_agree_on_the_sign": "yes"}, "the tetragonal (P4₂/nmc) phase's energy over the polar phase's, in meV per formula unit": {"r²SCAN+rVV10": -14.4, "r²SCAN": -12.8, "PBEsol": -13.2, "LDA": -13.8, "HSE06": -12.5, "methods_agree_on_the_sign": "yes"}, "the polar phase's gap, in eV": {"r²SCAN+rVV10": -0.56, "r²SCAN": -0.5, "PBEsol": -0.46, "LDA": -0.5, "HSE06": -0.57, "methods_agree_on_the_sign": "yes"}, "the polar phase's last filled and first empty levels, in eV": {"HSE06": [0.01, -0.55]}}, "phases": {"polar orthorhombic (Pca2₁)": {"search": "PET-MAD relaxed 91 starts, of which 91 kept this phase, and r²SCAN+rVV10 refined 18.", "r²SCAN+rVV10": {"a_b_c_A": [5.269, 5.069, 5.1], "volume_per_cation_site_A3": 34.05, "by_element": {"In": {"coordination": 6.2, "bond_A": 2.186, "bader_charge_e": 2.0}, "Zr": {"coordination": 6.7, "bond_A": 2.144, "bader_charge_e": 2.69}, "O": {"coordination": 3.4, "bond_A": 2.145, "bader_charge_e": -1.34}}, "mean_anion_shifts_from_fluorite_A": {"tetragonal_along_a": 0.342, "polar_along_c": 0.267, "antipolar_along_c": 0.262}, "rms_shift_from_the_pure_phase_A": 0.09}, "r²SCAN": {"a_b_c_A": [5.285, 5.08, 5.114]}, "PBEsol": {"a_b_c_A": [5.257, 5.06, 5.089]}, "LDA": {"a_b_c_A": [5.212, 5.025, 5.05]}, "gap_eV": {"r²SCAN+rVV10": 3.84, "r²SCAN": 3.9, "PBEsol": 3.41, "LDA": 3.4, "HSE06": 4.95}, "lowest_sites_found": [{"what": "anion vacancy", "bonded_sites": ["In", "Zr", "Zr"], "nearest_dopant_A": 2.2}]}, "monoclinic (P2₁/c)": {"search": "PET-MAD relaxed 91 starts, of which 91 kept this phase, and r²SCAN+rVV10 refined 10.", "r²SCAN+rVV10": {"a_b_c_A": [5.306, 5.141, 5.224], "angles_deg": [90.0, 90.0, 99.1], "volume_per_cation_site_A3": 35.18, "by_element": {"In": {"coordination": 6.1, "bond_A": 2.173, "bader_charge_e": 2.0}, "Zr": {"coordination": 6.6, "bond_A": 2.14, "bader_charge_e": 2.68}, "O": {"coordination": 3.4, "bond_A": 2.142, "bader_charge_e": -1.34}}}, "r²SCAN": {"a_b_c_A": [5.339, 5.164, 5.221], "angles_deg": [90.0, 90.0, 99.3]}, "PBEsol": {"a_b_c_A": [5.308, 5.14, 5.208], "angles_deg": [90.0, 90.0, 99.5]}, "LDA": {"a_b_c_A": [5.254, 5.097, 5.177], "angles_deg": [90.0, 90.0, 99.4]}, "gap_eV": {"r²SCAN+rVV10": 3.79, "r²SCAN": 3.84, "PBEsol": 3.33, "LDA": 3.32, "HSE06": 4.89}, "last_filled_and_first_empty_levels'_shifts_from_the_polar_phase_eV": {"HSE06": [0.0, -0.07]}, "lowest_sites_found": [{"what": "anion vacancy", "bonded_sites": ["In", "Zr", "Zr"], "nearest_dopant_A": 2.1}]}, "antipolar orthorhombic (Pbca)": {"search": "PET-MAD relaxed 91 starts, of which 91 kept this phase, and r²SCAN+rVV10 refined 12.", "r²SCAN+rVV10": {"a_b_c_A": [5.26, 5.039, 5.103], "volume_per_cation_site_A3": 33.81, "by_element": {"In": {"coordination": 6.3, "bond_A": 2.185, "bader_charge_e": 2.01}, "Zr": {"coordination": 6.8, "bond_A": 2.147, "bader_charge_e": 2.69}, "O": {"coordination": 3.4, "bond_A": 2.147, "bader_charge_e": -1.34}}}, "r²SCAN": {"a_b_c_A": [5.269, 5.053, 5.117]}, "PBEsol": {"a_b_c_A": [5.249, 5.03, 5.092]}, "LDA": {"a_b_c_A": [5.211, 4.994, 5.051]}, "gap_eV": {"r²SCAN+rVV10": 3.81, "r²SCAN": 3.88, "PBEsol": 3.41, "LDA": 3.4, "HSE06": 4.94}, "last_filled_and_first_empty_levels'_shifts_from_the_polar_phase_eV": {"HSE06": [-0.11, -0.13]}, "lowest_sites_found": [{"what": "anion vacancy", "bonded_sites": ["In", "Zr", "Zr"], "nearest_dopant_A": 2.1}]}, "tetragonal (P4₂/nmc)": {"search": "PET-MAD relaxed 91 starts, of which 91 kept this phase, and r²SCAN+rVV10 refined 16.", "r²SCAN+rVV10": {"a_b_c_A": [5.194, 5.086, 5.088], "volume_per_cation_site_A3": 33.61, "by_element": {"In": {"coordination": 6.2, "bond_A": 2.201, "bader_charge_e": 2.01}, "Zr": {"coordination": 6.7, "bond_A": 2.156, "bader_charge_e": 2.69}, "O": {"coordination": 3.4, "bond_A": 2.158, "bader_charge_e": -1.35}}, "rms_shift_from_the_pure_phase_A": 0.09, "share_of_Hf_and_Zr_with_eight_bonds_of_those_that_vacancies_allow": 1}, "r²SCAN": {"a_b_c_A": [5.22, 5.098, 5.1]}, "PBEsol": {"a_b_c_A": [5.176, 5.075, 5.077]}, "LDA": {"a_b_c_A": [5.11, 5.037, 5.039]}, "gap_eV": {"r²SCAN+rVV10": 4.14, "r²SCAN": 4.13, "PBEsol": 3.6, "LDA": 3.64, "HSE06": 5.23}, "last_filled_and_first_empty_levels'_shifts_from_the_polar_phase_eV": {"HSE06": [-0.13, 0.15]}, "lowest_sites_found": [{"what": "anion vacancy", "bonded_sites": ["In", "Zr", "Zr", "Zr"], "nearest_dopant_A": 2.1}]}, "non-polar orthorhombic (Pbcn)": {"search": "PET-MAD relaxed 91 starts, of which 88 kept this phase, and r²SCAN+rVV10 refined 11.", "not_found": "In r²SCAN+rVV10 it relaxed to a structure nearer to the tetragonal phase. It ended 0.09 Å rms from the pure tetragonal phase, with 0 atoms over 0.7 Å from its sites, and 4% of the way to the antipolar phase. That end lies at +15.7 meV per formula unit from the polar phase."}}, "r²SCAN+rVV10_structure_of_the_polar_phase": {"cell_A": [[10.538, 0.0, 0.0], [0.0, 10.138, 0.0], [0.0, 0.0, 10.2]], "fractional_positions": {"In": "0.0107 0.0127 0.9871; 0.2343 0.5036 0.2550", "Zr": "0.0155 0.0086 0.4981; 0.9859 0.2392 0.2481; 0.9843 0.2414 0.7493; 0.0166 0.5081 0.9993; 0.0150 0.5035 0.5062; 0.9752 0.7215 0.2589; 0.9858 0.7432 0.7499; 0.2521 0.0158 0.2580; 0.2353 0.0096 0.7515; 0.2653 0.2419 0.0030; 0.2669 0.2447 0.5045; 0.2350 0.5090 0.7505; 0.2619 0.7414 0.9984; 0.2627 0.7402 0.4972; 0.5161 0.0078 0.9984; 0.5180 0.0089 0.5009; 0.4875 0.2453 0.2505; 0.4850 0.2430 0.7520; 0.5132 0.5125 0.9973; 0.5143 0.5102 0.4994; 0.4824 0.7410 0.2479; 0.4831 0.7428 0.7485; 0.7366 0.0091 0.2466; 0.7350 0.0097 0.7487; 0.7645 0.2435 0.9994; 0.7664 0.2417 0.4976; 0.7298 0.5055 0.2476; 0.7345 0.5089 0.7497; 0.7674 0.7425 0.9981; 0.7635 0.7434 0.5020", "O": "0.1343 0.1152 0.1292; 0.1201 0.1447 0.3759; 0.1346 0.1419 0.6245; 0.1197 0.1532 0.8730; 0.0666 0.4048 0.1744; 0.1829 0.4089 0.4450; 0.0654 0.4112 0.6860; 0.1858 0.4122 0.9340; 0.1193 0.6641 0.1255; 0.1118 0.6383 0.3812; 0.1353 0.6444 0.6273; 0.1158 0.6411 0.8746; 0.1718 0.9007 0.4075; 0.0686 0.9084 0.6724; 0.1806 0.9057 0.9237; 0.3917 0.1064 0.1280; 0.3716 0.1100 0.3803; 0.3867 0.1069 0.6282; 0.3656 0.1065 0.8786; 0.3149 0.3290 0.1843; 0.4348 0.3420 0.4312; 0.3164 0.3396 0.6841; 0.4318 0.3413 0.9320; 0.3837 0.6111 0.1218; 0.3665 0.6098 0.3754; 0.3835 0.6078 0.6242; 0.3659 0.6076 0.8730; 0.3099 0.8462 0.1738; 0.4266 0.8482 0.4219; 0.3173 0.8442 0.6723; 0.4312 0.8425 0.9255; 0.6362 0.1441 0.1254; 0.6189 0.1430 0.3749; 0.6358 0.1449 0.6254; 0.6140 0.1435 0.8757; 0.5641 0.4123 0.1774; 0.6820 0.4093 0.4284; 0.5656 0.4110 0.6808; 0.6816 0.4107 0.9290; 0.6337 0.6461 0.1249; 0.6141 0.6454 0.3744; 0.6338 0.6439 0.6251; 0.6156 0.6462 0.8742; 0.5719 0.9063 0.1767; 0.6824 0.9084 0.4265; 0.5682 0.9084 0.6765; 0.6837 0.9100 0.9285; 0.8851 0.1063 0.1230; 0.8681 0.1040 0.3732; 0.8849 0.1069 0.6224; 0.8599 0.1141 0.8691; 0.8147 0.3370 0.1827; 0.9345 0.3382 0.4278; 0.8175 0.3437 0.6750; 0.9319 0.3429 0.9292; 0.8771 0.5984 0.1272; 0.8633 0.6025 0.3765; 0.8842 0.6086 0.6263; 0.8652 0.6066 0.8759; 0.8375 0.8466 0.1753; 0.9303 0.8398 0.4267; 0.8173 0.8429 0.6767; 0.9305 0.8381 0.9243"}}, "run_times": ["one phase's search with PET-MAD, and its r²SCAN+rVV10 relaxations in our DFT code, 20 runs (95 atoms): 459 to 3,165 s each on 8 vCPUs (AMD EPYC, Intel Xeon).", "tighter r²SCAN+rVV10 relaxations of the phases in our DFT code, 12 runs (95 atoms): 108 to 147 s each on 8 vCPUs (Intel Xeon).", "r²SCAN+rVV10 single points in our DFT code, with a search for lower electronic states and Bader charges (95 atoms): 975 s on 16 vCPUs (Intel Xeon 6975P-C).", "the phases, bands and saddle relaxed again in r²SCAN, in our DFT code, with steps from PET-MAD (95 atoms): 1,417 s on 8 vCPUs (AMD EPYC).", "tighter r²SCAN relaxations of the phases in our DFT code (95 atoms): 312 s on 8 vCPUs (AMD EPYC).", "r²SCAN single points in our DFT code, with a search for lower electronic states (95 atoms): 351 s on 16 vCPUs (Intel Xeon).", "the phases, bands and saddle relaxed again in PBEsol, in our DFT code, with steps from PET-MAD (95 atoms): 2,229 s on 8 vCPUs (Intel Xeon).", "tighter PBEsol relaxations of the phases in our DFT code (95 atoms): 250 s on 8 vCPUs (Intel Xeon).", "PBEsol single points in our DFT code, with a search for lower electronic states (95 atoms): 147 s on 16 vCPUs (AMD EPYC 9755).", "the phases, bands and saddle relaxed again in LDA, in our DFT code, with steps from PET-MAD (95 atoms): 2,259 s on 8 vCPUs (Intel Xeon).", "tighter LDA relaxations of the phases in our DFT code (95 atoms): 159 s on 8 vCPUs (AMD EPYC).", "LDA single points in our DFT code, with a search for lower electronic states (95 atoms): 66 s on 16 vCPUs (AMD EPYC).", "HSE06 single points in our DFT code, with a search for lower electronic states (95 atoms): 53 s on one H100.", "r²SCAN+rVV10 single points in our DFT code, with a search for lower electronic states, 2 runs (95 atoms): 140 to 205 s each on 16 vCPUs (AMD EPYC, Intel Xeon 6975P-C)."]}